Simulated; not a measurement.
{"material": "amorphous Ge₁₈P₇Te₇₅", "nominal_atomic_percent": {"Ge": 18.0, "P": 7.0, "Te": 75.0}, "how_its_cells_were_made": "A learned potential (a NEP) cooled 6 melts of about 100 atoms (starting temperature 1200 K) at 0.7 K/ps, under 0.3 GPa, and another, PET-MAD, annealed them. VASP, in r²SCAN+rVV10 without spin, then relaxed each glass's atoms and volume at 0 K. The melts were cooled under a load, which was chosen to bring six trial glasses near their measured densities. So fast a quench leaves more disorder than a real glass has, and the composition may really crystallise or unmix.", "cell": "Number 2 of 6. One cell's values scatter about the glass's.", "atoms_in_the_cell": {"Ge": 18, "P": 8, "Te": 76}, "structure": {"method": "A learned potential's quench, last relaxed in r²SCAN+rVV10 by our DFT code.", "cubic_cell_side_angstrom": 15.21, "positions_angstrom": {"Ge": [[12.28, 6.99, 14.08], [2.12, 6.77, 12.38], [4.73, 12.33, 13.85], [8.3, 10.5, 9.22], [4.23, 6.16, 5.67], [2.71, 9.68, 6.38], [5.99, 13.69, 11.97], [7.44, 5.31, 8.38], [9.24, 14.4, 2.47], [5.1, 6.08, 8.01], [5.62, 6.32, 1.93], [1.07, 0.98, 2.24], [4.01, 3.75, 13.9], [14.48, 8.23, 13.96], [4.92, 12.4, 5.66], [2.61, 8.2, 0.68], [13.29, 1.57, 9.79], [2.71, 0.46, 13.97]], "P": [[7.6, 14.69, 13.59], [9.23, 13.33, 14.25], [7.6, 0.52, 0.39], [6.96, 14.13, 1.87], [4.95, 9.58, 7.13], [3.26, 11.96, 9.15], [9.78, 15.11, 0.3], [5.08, 11.61, 7.9]], "Te": [[8.41, 8.33, 6.82], [1.01, 6.89, 10.03], [8.41, 12.89, 7.72], [0.33, 1.58, 14.0], [12.12, 10.2, 7.28], [4.57, 14.95, 5.49], [4.48, 5.75, 12.05], [14.03, 8.23, 11.03], [6.73, 3.78, 14.49], [13.67, 11.0, 13.78], [13.69, 13.94, 4.19], [12.0, 3.33, 14.75], [9.87, 4.53, 11.15], [10.18, 14.95, 10.88], [7.4, 1.79, 7.67], [14.16, 14.87, 8.18], [2.28, 9.21, 13.41], [15.16, 3.33, 10.15], [10.52, 10.03, 0.21], [8.79, 1.43, 12.58], [4.68, 8.32, 9.26], [8.18, 6.18, 13.83], [12.06, 3.76, 4.72], [2.22, 13.27, 13.13], [12.07, 2.04, 2.32], [10.78, 12.53, 3.35], [2.61, 11.72, 4.73], [1.9, 7.35, 5.58], [7.59, 12.1, 0.55], [10.98, 10.48, 9.82], [11.34, 0.67, 6.53], [0.68, 14.29, 10.37], [3.08, 11.77, 0.65], [11.11, 2.59, 8.63], [14.3, 11.26, 4.44], [0.56, 5.6, 14.04], [0.02, 3.41, 1.82], [9.32, 10.83, 5.35], [10.31, 8.44, 13.15], [3.52, 0.81, 1.25], [11.26, 13.53, 8.1], [7.23, 0.34, 5.23], [2.87, 14.39, 8.63], [0.8, 0.25, 4.7], [1.26, 10.67, 8.29], [9.37, 8.42, 2.1], [12.71, 0.38, 12.04], [14.7, 14.87, 0.62], [11.66, 8.35, 3.76], [7.68, 11.41, 11.8], [6.49, 7.96, 0.05], [14.92, 10.92, 11.3], [7.28, 14.69, 9.61], [10.01, 6.62, 5.14], [2.76, 2.7, 7.1], [4.2, 9.66, 2.12], [6.88, 4.07, 2.03], [3.64, 4.35, 9.34], [7.22, 3.55, 10.28], [13.71, 7.92, 6.99], [9.33, 6.89, 9.24], [15.09, 3.96, 7.45], [6.79, 11.29, 4.15], [5.1, 10.11, 12.41], [9.41, 1.7, 3.29], [12.5, 5.29, 7.46], [14.68, 4.69, 4.18], [12.59, 5.07, 12.34], [3.16, 5.72, 1.23], [4.42, 1.49, 12.34], [3.89, 3.73, 4.81], [14.76, 11.05, 1.57], [11.81, 5.65, 1.06], [0.05, 8.33, 1.56], [6.05, 7.37, 4.27], [8.09, 4.17, 6.12]]}}, "density": {"method": "The volume that VASP's r²SCAN+rVV10 gave after the learned potential's quench.", "known_error": "It was about 4% under the measured density in 32 chalcogenide glasses and films.", "g_per_cm3": 5.31}, "thermal_conductivity": {"method": "Calculated by the harmonic theory of Allen and Feldman, in r²SCAN+rVV10 without spin, by our plane-wave PAW DFT code. That relaxed the cell's atoms again at its volume, to 0.003 eV/Å, and found its force constants by perturbation theory, at 300 eV and Γ. They were interpolated to 4×4×4 wavevectors. The long-ranged forces of the Born charges are left out in this cell, where the filled and empty levels at that k-point, which may be a defect's, lie within 0.5 eV, and the levels there are smeared by 0.05 eV. A mode's diffusivity sums its couplings to the others by the heat flux, and we gave that sum's delta function a Gaussian's standard deviation of 0.28 meV, which is four spacings of the lower half of the modes. The modes have Bose–Einstein statistics, and the structure is frozen at every temperature. Anharmonicity, the long free paths of sound waves, any electrons' heat and a film's interfaces are left out.", "known_error": "It usually reads low, and it failed its check on changes. For about 35 chalcogenide glasses and films at room temperature, it gave a median of about 0.75 of the measured value, and 0.6 to 1.15 for eight in ten. Most bulk selenides read about 0.7, as did Ge₂Sb₂Te₅, the best-measured film, while one laboratory's films and two Te-rich glasses mostly read high. It followed the changes among bulk Ge–Ga–Se glasses, but among like tellurides it did worse than assuming none. Other temperatures are unchecked, and many such glasses soften or crystallise below 600 K.", "at_300_k_w_per_m_k": 0.131, "along_x_y_and_z_at_300_k_w_per_m_k": [0.114, 0.142, 0.137], "by_temperature_w_per_m_k": {"100 K": 0.124, "150 K": 0.128, "200 K": 0.13, "250 K": 0.131, "300 K": 0.131, "400 K": 0.132, "500 K": 0.132, "600 K": 0.132}}, "run_times": ["r²SCAN+rVV10 relaxation, perturbation theory and Allen–Feldman sums in our DFT code (102 atoms): 3,482 s on 16 vCPUs (AMD EPYC)."]}